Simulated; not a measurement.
{"film": "amorphous InGaZnO₄ (cooled at 3 K/ps)", "defect": "an oxygen vacancy", "method": "Plane-wave PAW DFT in VASP 6.6.1, with the potentials In_d, Ga_d_GW, Zn, O and H, at 450 eV, in a periodic amorphous cell of about 72 metal atoms, made self-consistent at the one k-point (¼, ¼, ¼). Each run begins with a rough one in PBEsol, which in a charged cell gives a BRMIX warning, as it starts from neutral atoms. Every run is a single point at a structure that r²SCAN relaxed in our DFT code, in a cell that a learned potential had quenched. A defect's structure is a minimum from a search about one site. It needn't be the lowest there, nor its charge the stable one. The cell has one defect for about 100 O, and a uniform background cancels any charge. Its O are matched to the perfect film's by the least movement, which also names any vacant site, and a distance from the defect is from the nearest of that site and its H. r²SCAN and LAK are meta-GGAs, and HSE06 is a screened hybrid. A quadrupole coupling, as NMR sees it, is C_Q = eQV_zz/h, where V_zz is the largest principal value in size of the electric field gradient at the nucleus, with the atoms at rest and no spin. η is that tensor's asymmetry, from 0 to 1, and near 1 the sign of C_Q means little. Q is 2.85783 for ²H, −25.58 for ¹⁷O, 772 for ¹¹⁵In, 107 for ⁷¹Ga and 122 for ⁶⁷Zn, in mb (Pyykkö, Mol. Phys. 116, 1328, 2018), the last good to 8%. The cores are frozen, so their polarisation is left out. The atoms described are any H, any hydroxyl's O, the nearest metal to any H on metal and, where electrons are trapped, the nearby metal or pair of metals whose spheres gain most s electrons in r²SCAN. Beside an H, those must also match the metals that hold the electrons in our DFT code. If that leaves no O or no metal, the most changed one is added, which is that within 4 Å whose 1s level the defect moves most, up or down. In, Ga and Zn count as bonded to O within 2.65, 2.35 and 2.5 Å, and to H within 2.45, 2.2 and 2.25, and H to O within 1.3.", "film's_making": "The film is modelled by 8 cubic, periodic and stoichiometric cells of 168 atoms, with no surface and no hydrogen of their own. A learned potential cooled each from a melt, at 3 K/ps from 1,900 to 700 K, at no pressure. r²SCAN relaxed the cells to zero pressure, though a cube keeps a shear stress of about 1 GPa, and aged them: it put a vacancy (neutral, and +2) or a proton at each O, or a hydride beside each metal atom, relaxed, undid that and relaxed again, and kept any form that was over 0.04 eV lower with no O–O or metal–metal bond. A wider search can still find lower ones. A sputtered or ALD film isn't made so, and its structure may differ.", "known_errors": "Against PySCF's r²SCAN with all electrons in 11 small molecules, the gradients at In, Ga and Zn were on average 10 to 12% too small with the usual potentials, and 2 to 4% with semicore ones, which free the next s and p shells. With either they were about 4% too small at O, and 3% too large at H. In four cells of amorphous InGaZnO₄, semicore potentials raised In's by 10%, Ga's by 9% and Zn's by 4%. No value here is corrected for that. In five defects' cells with the usual potentials, a cutoff of 600 eV or four k-points moved an element's in r²SCAN by under 1% on average. No larger cell was tried, and no second code has repeated a film.", "lab_check": "Against seven measured couplings of Zn, Ga and O in crystalline oxides and hydroxides, r²SCAN's median miss was 20%, which misses our bar of 15%, LAK's 20% and HSE06's 18%. r²SCAN's were 20 to 26% too small at three Ga, 43% at the one Zn, and up to 17% too large at three O. With semicore potentials, which we tried afterwards, its median miss was 18%. We found none at In or H, or in a film.", "series": "Quadrupole couplings: oxygen vacancies in amorphous InGaZnO₄ (cooled at 3 K/ps)", "cell": {"name": "cell 3, site 111", "atoms_with_no_defect": "In24 Ga24 Zn24 O96", "side_Å": 12.85, "film's_density_g/cm³": 5.88}, "charge": "0", "metals_about_the_vacant_site_in_the_perfect_film": "InGaZn2", "atoms_within_4_Å_of_the_defect_or_described_below,_by_their_numbers_in_this_cell,_xyz_in_Å": "the vacant site: 0.00 0.00 0.00; Zn 63: 1.15 -0.54 0.67; Zn 55: -0.38 -1.15 -1.23; In 10: -1.28 -1.24 1.47; O 135: -1.19 0.56 -2.05; O 97: 2.62 0.41 -0.19; Ga 26: 0.08 2.03 -1.73; O 104: 1.69 -2.15 -0.45; O 76: -1.68 -2.33 -0.43; O 109: -2.73 0.81 0.86; Ga 35: -2.81 0.92 -1.06; O 162: -1.37 2.81 -0.77; Ga 33: 2.44 2.07 0.49; O 80: 1.26 2.92 -0.60; O 152: -0.61 -0.11 3.21; O 83: 2.03 -1.06 2.34; Zn 53: -0.02 1.64 2.88; O 106: 1.82 2.08 2.23; O 134: 0.06 -2.03 -2.94; O 75: 1.30 0.95 -3.19; O 123: 0.05 -2.89 2.47; Zn 48: 1.33 -3.42 1.02; O 131: -1.18 3.11 2.06; In 4: 3.67 -1.27 -0.79", "about_this_form": ["In r²SCAN this form's highest filled level lies 0.3 to 0.7 eV under the conduction edge. ", "The film doesn't go back once this defect is undone, so its changes include a lasting rearrangement."], "nuclei": [{"nucleus": "¹⁷O of atom 135", "is": "the most changed O within 4 Å", "neighbours_(and_how_many_O_each_metal_has)": "Ga at 1.93 Å (4 O), Ga at 1.98 Å (5 O), Zn at 2.06 Å (4 O), In at 2.33 Å (6 O)", "from_the_defect_Å": 2.44, "in_the_perfect_film": "Ga at 1.89 Å (5 O), Ga at 2.04 Å (5 O), Zn at 2.10 Å (4 O), In at 2.23 Å (6 O)", "moved_from_there_Å": 0.41, "in_the_perfect_film_in_r²SCAN": {"C_Q_MHz": -2.88, "η": 0.75}, "C_Q_MHz": {"r²SCAN": -3.39, "LAK": -3.33, "HSE06": -3.55}, "η": {"r²SCAN": 0.6, "LAK": 0.58, "HSE06": 0.55}}, {"nucleus": "¹¹⁵In of atom 10", "is": "a metal with a share of the trapped electrons", "neighbours": "O at 2.04, 2.18, 2.23, 2.34 and 2.59 Å; nearest metal Zn at 2.65 Å", "from_the_defect_Å": 2.31, "in_the_perfect_film": "O at 2.05, 2.09, 2.16, 2.30, 2.36 and 2.42 Å; nearest metal Zn at 3.00 Å", "moved_from_there_Å": 0.19, "s_electrons_gained_in_r²SCAN": 0.09, "in_the_perfect_film_in_r²SCAN": {"C_Q_MHz": 276, "η": 0.85}, "C_Q_MHz": {"r²SCAN": 365, "LAK": 367, "HSE06": 385}, "η": {"r²SCAN": 0.93, "LAK": 0.96, "HSE06": 0.92}}, {"nucleus": "⁶⁷Zn of atom 63", "is": "a metal with a share of the trapped electrons", "neighbours": "O at 1.95, 1.95 and 2.04 Å; nearest metal Zn at 2.51 Å", "from_the_defect_Å": 1.44, "in_the_perfect_film": "O at 1.87, 1.92, 2.00 and 2.04 Å; nearest metal In at 2.84 Å", "moved_from_there_Å": 0.51, "s_electrons_gained_in_r²SCAN": 0.08, "in_the_perfect_film_in_r²SCAN": {"C_Q_MHz": -26.3, "η": 0.36}, "C_Q_MHz": {"r²SCAN": 17.7, "LAK": 18.2, "HSE06": 18.7}, "η": {"r²SCAN": 0.5, "LAK": 0.6, "HSE06": 0.61}}], "other_atoms_within_4_Å": {"columns": "the atom (and its neighbours), its distance from the defect in Å, C_Q in MHz in the perfect film in r²SCAN, the same here in r²SCAN, LAK and HSE06, and η here in r²SCAN", "rows": ["Zn 55 (4 O) 1.72 25.1 15.3 15.7 16.0 0.49", "O 97 (InGaZn, was In2GaZn) 2.66 5.19 4.76 -4.41 -4.94 0.97", "Ga 26 (5 O) 2.67 -8.6 15.0 15.2 15.7 0.66", "O 104 (In2Zn3, was In2Zn2) 2.77 3.04 -1.55 -1.45 -1.63 0.33", "O 76 (InGaZn) 2.90 -4.99 -4.41 -4.10 -4.53 0.81", "O 109 (In2Ga2) 2.98 -4.02 -4.26 -4.15 -4.35 0.89", "Ga 35 (4 O, was 5 O) 3.14 -14.8 16.4 16.5 16.9 0.67", "O 162 (In2Ga, was In2Ga2) 3.22 -3.01 2.76 2.54 2.93 0.83", "Ga 33 (4 O) 3.24 -12.8 3.5 3.6 3.7 0.71", "O 80 (InGa2) 3.24 3.67 3.61 3.32 3.82 0.88", "O 152 (InGaZn) 3.27 4.28 3.99 3.67 4.15 0.85", "O 83 (InGaZn) 3.27 3.36 3.15 2.88 3.30 0.26", "Zn 53 (4 O) 3.31 27.1 -26.9 -27.2 -28.4 0.72", "O 106 (InGa2Zn, was InGaZn) 3.55 -2.85 -2.48 -2.34 -2.60 0.37", "O 134 (InGaZn2) 3.57 -3.47 -4.01 -3.86 -4.15 0.25", "O 75 (InGa2Zn) 3.57 -2.53 3.58 3.38 3.63 0.55", "O 123 (InGaZn2) 3.80 2.36 1.98 1.84 2.08 0.97", "Zn 48 (4 O) 3.81 25.7 24.9 25.5 25.3 0.27", "O 131 (In2GaZn) 3.91 -2.22 -1.79 -1.77 -1.86 0.17", "In 4 (5 O) 3.97 218 -103 -102 -108 0.52"]}, "run_times": ["r²SCAN ground state, with core levels and field gradients, in VASP, 2 runs (167 to 168 atoms): 621 to 847 s each on 16 vCPUs (AMD EPYC, Intel Xeon).", "LAK ground state, with core levels and field gradients, in VASP (167 atoms): 714 s on 16 vCPUs (AMD EPYC).", "HSE06 ground state, with core levels and field gradients, in VASP (167 atoms): 3,766 s on 16 vCPUs (AMD EPYC)."]}